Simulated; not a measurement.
{"material": "amorphous SiO₂/largely crystalline HfO₂ with an oxide layer of 50% Mo and 50% Tm", "family": "dipole layers between amorphous silica and largely crystalline hafnia", "design": {"dopant": "Mo", "codopant": "Tm", "share": 50}, "added_cations_1e14_per_cm2": {"Mo": 3.63, "Tm": 3.63}, "method": "Learned potentials made this structure. NEP89 quenched the two films, and PET-MAD relaxed them, and then, with every mass set to 25 u, melted the middle of the stack at 5000 K, held it at 3200 K for 4.5 ps, cooled it to 1400 K in 9 ps and then to 100 K, and relaxed it. r²SCAN in our DFT code at 500 eV (PAW, Γ point, dipole correction) then relaxed it for up to 12 steps, towards 0.12 eV/Å. Atoms tagged 0 stayed where the potentials put them, and those tagged 2 moved as one body. The undoped stacks' and crystalline oxides' values were calculated beforehand in our DFT code, with the same PAW files. A threshold shift is the vacuum step of a blank, which is the same stack with a layer of HfO₂, less this stack's. The learned potential is poor for open 4f shells, so it melted Lu in place of Tm, and only the DFT relaxation tells the two apart. There Tm is trivalent, with its 4f electrons held in the core, so their levels are left out of the gap.", "check_against_measurements": "This method missed its check: for six elements, differences between mean shifts were 0.32 V off, where 0.25 was allowed and predicting no change gives 0.44. That supports a large change's direction, and not its size. The other quantities are unchecked. No measured shift was compared for Mo. No measured shift was compared for Tm.", "limits": "There is no silicon channel, gate metal or fixed charge, and the layer was put at the interface by hand. The potentials have no explicit long-range electrostatics. PET-MAD's energies favour large dipoles more than r²SCAN's do, so it probably exaggerates differences between layers. The slab's free faces can set its gap. The melt's height is fixed by an assumed volume for each oxide, which the added thickness mostly repeats.", "note": "This is one small glass. Its step scatters from glass to glass by 0.6 to 1.2 V, depending on the layer, so only the mean of many is a prediction. A state's shares are as our DFT code divides it among the atoms, and another division would give other shares.", "caution": "Some of these results are doubtful; see the notes after them.", "zero_of_the_shifts": "The blank only adds HfO₂ to HfO₂, which should shift nothing, yet its vacuum step lies 0.26 ± 0.05 V from that of the stack with no layer, for an unknown cause. So the zero of these shifts is unsure by about that much, and those from the blank were mostly more negative than the measured ones. This layer's mean shift is negative from the blank and positive from the stack with no layer, so the calculation doesn't show which way it moves a threshold.", "threshold_shift_of_all_cells_V": {"mean": -0.023, "standard_error": 0.073, "cells": 126, "mean_from_the_stack_with_no_layer": 0.239}, "r2SCAN": {"vacuum_step_hafnia_less_silica_eV": -2.472, "slab_gap_eV": 2.227, "highest_filled_state_shares": {"Si": 0.04, "O": 0.95, "Hf": 0.0, "Mo": 0.0, "Tm": 0.01}, "lowest_empty_state_shares": {"Si": 0.0, "O": 0.39, "Hf": 0.04, "Mo": 0.56, "Tm": 0.0}, "threshold_shift_V": 0.64, "largest_force_left_eV_per_angstrom": 0.107, "dopants": {"Mo": {"effective_coordination_number": 4.04, "oxygen_bond_angstrom": 1.79, "share_of_its_oxygens_on_Si": 0.12, "share_of_its_oxygens_on_Hf": 0.44}, "Tm": {"effective_coordination_number": 4.68, "oxygen_bond_angstrom": 2.166, "share_of_its_oxygens_on_Si": 0.47, "share_of_its_oxygens_on_Hf": 0.42}}, "Si_O_Si_bridges": 42, "oxygens_on_one_Si": 12, "O_O_bonds": 0}, "structure_from_the_learned_potentials": {"cell_angstrom": [10.5, 10.5, 30.0], "elements": "Si O O O O Si O Si O O O O O O O O Si O O O O Si Si O Si Si Si Si O O O O O O O O O Si O O O Si Si O O O Si O Si Si Si Si O O Si O O O O O O O Si Si O O Si Si O Si O O Hf O O O Hf O O Hf O Hf Hf Hf O O O Hf Hf Hf O O O O O O O O O O O Hf O Hf Hf O O O Hf Hf O Hf O Hf O O O O O Hf Hf O O O O O Hf O O O O Hf Hf O Hf O O O O O O O Hf Hf O Mo Tm Mo O O Mo O O O Tm O O O O Tm Mo O O O O O Tm O O O", "tags": "11111001100110100000000001110111011111111100100110011011011010110000000121211111112121121212121212212222112111111121222221222111221221112222122211111111111111111111111111", "positions_angstrom": [[1.63, 9.17, 11.126], [4.42, 0.51, 10.41], [8.982, 1.47, 12.023], [2.658, 7.885, 11.074], [1.792, 10.075, 12.431], [8.188, 0.898, 6.881], [1.486, 5.811, 5.233], [3.123, 2.74, 13.67], [7.191, 4.862, 11.791], [5.612, 6.841, 7.229], [10.018, 4.666, 8.492], [8.136, 3.126, 10.074], [2.612, 6.879, 17.469], [2.063, 1.444, 7.852], [8.528, 9.303, 10.6], [3.98, 1.221, 5.904], [5.26, 0.381, 6.475], [0.76, 6.857, 7.548], [5.217, 0.581, 8.075], [10.128, 4.132, 5.985], [8.543, 2.496, 7.208], [6.962, 6.324, 8.028], [1.515, 7.2, 6.142], [6.756, 0.891, 6.069], [4.861, 9.972, 9.183], [2.311, 6.275, 11.129], [9.47, 2.422, 10.723], [7.644, 1.428, 13.015], [9.312, 0.175, 5.907], [1.741, 3.357, 13.119], [5.552, 3.106, 10.463], [1.138, 5.843, 12.216], [3.102, 7.544, 6.355], [9.604, 9.383, 13.196], [1.243, 8.309, 19.763], [3.591, 5.512, 11.675], [6.195, 9.297, 9.757], [6.792, 5.673, 15.65], [1.73, 10.211, 9.862], [10.341, 1.568, 9.589], [6.592, 5.339, 9.309], [5.041, 1.761, 11.275], [1.259, 4.335, 5.946], [4.125, 8.691, 8.49], [1.715, 5.749, 9.722], [7.865, 5.227, 7.162], [2.407, 1.551, 6.222], [5.846, 6.923, 12.745], [7.271, 6.267, 12.616], [0.943, 5.465, 8.369], [9.067, 4.085, 7.241], [7.701, 9.171, 9.228], [3.966, 2.176, 12.409], [0.387, 9.993, 7.772], [9.328, 8.577, 11.829], [7.757, 2.76, 13.949], [1.448, 0.438, 5.526], [7.622, 5.871, 14.223], [9.854, 1.628, 15.145], [7.754, 7.709, 8.46], [10.412, 3.581, 11.331], [8.077, 10.421, 8.227], [6.844, 4.12, 10.38], [0.569, 4.363, 12.6], [0.643, 8.482, 5.589], [5.111, 9.277, 6.15], [0.287, 9.986, 6.148], [4.492, 8.036, 7.033], [2.027, 2.975, 5.488], [0.948, 0.635, 8.773], [1.867, 4.512, 7.449], [10.049, 4.64, 13.787], [8.463, 9.744, 23.229], [3.975, 3.905, 14.465], [4.582, 9.738, 24.715], [5.638, 4.043, 18.488], [7.405, 9.744, 19.243], [6.861, 4.064, 15.917], [3.007, 4.574, 19.368], [2.337, 2.609, 19.135], [5.13, 1.864, 16.213], [4.78, 0.879, 20.566], [0.628, 0.983, 24.326], [3.38, 0.958, 16.534], [7.348, 0.996, 22.946], [3.41, 6.592, 20.98], [5.873, 6.084, 20.526], [5.88, 0.99, 24.34], [5.033, 8.096, 20.721], [3.22, 6.229, 23.235], [9.034, 9.722, 21.018], [1.773, 9.731, 24.753], [1.179, 0.423, 20.155], [4.582, 6.232, 24.717], [8.706, 6.255, 21.145], [1.775, 6.228, 24.754], [7.798, 6.38, 16.696], [7.028, 6.244, 24.767], [1.777, 2.729, 24.753], [10.439, 9.498, 17.824], [4.632, 4.488, 22.752], [0.63, 7.981, 24.33], [4.628, 0.986, 22.754], [0.629, 4.481, 24.329], [9.893, 1.171, 20.676], [0.558, 7.382, 15.79], [4.585, 2.74, 24.708], [9.561, 4.166, 16.328], [4.83, 3.765, 16.486], [9.658, 4.464, 20.581], [5.198, 5.848, 15.736], [7.23, 2.612, 19.121], [3.4, 2.616, 21.0], [2.214, 6.472, 19.4], [9.875, 0.995, 22.742], [0.477, 2.953, 20.026], [9.88, 7.989, 22.746], [4.632, 7.98, 22.757], [9.832, 9.744, 24.7], [5.879, 4.491, 24.342], [8.466, 6.244, 23.235], [5.961, 8.189, 18.934], [7.35, 7.992, 22.949], [7.028, 2.742, 24.762], [7.025, 9.742, 24.759], [6.254, 9.746, 20.959], [4.778, 4.402, 20.488], [5.952, 2.77, 20.725], [2.102, 0.981, 22.938], [9.834, 6.239, 24.708], [3.682, 9.642, 21.036], [8.464, 2.745, 23.231], [3.218, 9.732, 23.236], [8.638, 1.002, 19.194], [9.907, 7.852, 20.592], [7.887, 2.113, 17.072], [9.877, 4.492, 22.746], [2.106, 7.979, 22.945], [7.35, 4.498, 22.951], [2.102, 4.48, 22.94], [6.13, 0.876, 19.016], [9.836, 2.74, 24.702], [5.881, 7.988, 24.344], [3.218, 2.732, 23.231], [2.802, 9.326, 17.667], [2.171, 8.018, 16.043], [4.24, 5.966, 13.567], [6.462, 9.84, 15.559], [7.363, 0.302, 14.21], [3.078, 3.03, 17.241], [1.366, 10.036, 18.541], [0.239, 8.314, 11.088], [6.38, 1.261, 12.051], [8.604, 2.736, 21.125], [9.577, 5.984, 15.225], [7.332, 9.872, 17.096], [1.428, 1.182, 17.67], [8.604, 7.986, 19.125], [0.424, 5.919, 19.949], [7.253, 6.35, 18.828], [8.639, 2.808, 15.655], [8.532, 7.172, 12.16], [1.82, 9.733, 15.525], [2.673, 1.558, 14.714], [8.324, 4.408, 19.123], [6.687, 8.261, 15.031], [0.613, 0.157, 13.966], [3.583, 1.029, 18.914], [4.684, 9.892, 15.834], [3.08, 7.413, 14.704]]}, "structure_after_r2SCAN": {"cell_angstrom": [10.5, 10.5, 30.0], "elements": "Si O O O O Si O Si O O O O O O O O Si O O O O Si Si O Si Si Si Si O O O O O O O O O Si O O O Si Si O O O Si O Si Si Si Si O O Si O O O O O O O Si Si O O Si Si O Si O O Hf O O O Hf O O Hf O Hf Hf Hf O O O Hf Hf Hf O O O O O O O O O O O Hf O Hf Hf O O O Hf Hf O Hf O Hf O O O O O Hf Hf O O O O O Hf O O O O Hf Hf O Hf O O O O O O O Hf Hf O Mo Tm Mo O O Mo O O O Tm O O O O Tm Mo O O O O O Tm O O O", "tags": "11111001100110100000000001110111011111111100100110011011011010110000000121211111112121121212121212212222112111111121222221222111221221112222122211111111111111111111111111", "positions_angstrom": [[1.702, 9.126, 11.05], [4.382, 0.484, 10.392], [9.046, 1.463, 11.872], [2.722, 7.832, 11.05], [1.879, 9.993, 12.374], [8.188, 0.898, 6.881], [1.486, 5.811, 5.233], [3.128, 2.767, 13.495], [7.205, 4.732, 11.692], [5.612, 6.841, 7.229], [10.018, 4.666, 8.492], [8.125, 3.088, 9.934], [2.87, 6.791, 17.154], [2.063, 1.444, 7.852], [8.556, 9.28, 10.582], [3.98, 1.221, 5.904], [5.26, 0.381, 6.475], [0.76, 6.857, 7.548], [5.217, 0.581, 8.075], [10.128, 4.132, 5.985], [8.543, 2.496, 7.208], [6.962, 6.324, 8.028], [1.515, 7.2, 6.142], [6.756, 0.891, 6.069], [4.861, 9.972, 9.183], [2.319, 6.236, 11.104], [9.476, 2.451, 10.594], [7.699, 1.453, 12.824], [9.312, 0.175, 5.907], [1.703, 3.276, 12.947], [5.534, 3.072, 10.276], [1.171, 5.824, 12.245], [3.102, 7.544, 6.355], [9.7, 9.182, 13.14], [1.419, 8.228, 19.446], [3.596, 5.413, 11.552], [6.207, 9.321, 9.76], [6.895, 5.71, 15.41], [1.763, 10.217, 9.838], [10.35, 1.584, 9.516], [6.572, 5.343, 9.284], [5.05, 1.766, 11.146], [1.259, 4.335, 5.946], [4.125, 8.691, 8.49], [1.667, 5.731, 9.738], [7.865, 5.227, 7.162], [2.407, 1.551, 6.222], [5.975, 6.957, 12.364], [7.359, 6.209, 12.36], [0.943, 5.465, 8.369], [9.067, 4.085, 7.241], [7.706, 9.172, 9.216], [4.004, 2.237, 12.265], [0.387, 9.993, 7.772], [9.414, 8.482, 11.712], [7.785, 2.767, 13.768], [1.448, 0.438, 5.526], [7.67, 5.87, 13.969], [10.039, 1.771, 14.883], [7.754, 7.709, 8.46], [10.392, 3.645, 11.173], [8.077, 10.421, 8.227], [6.832, 4.063, 10.254], [0.556, 4.322, 12.486], [0.643, 8.482, 5.589], [5.111, 9.277, 6.15], [0.287, 9.986, 6.148], [4.492, 8.036, 7.033], [2.027, 2.975, 5.488], [0.948, 0.635, 8.773], [1.867, 4.512, 7.449], [9.986, 4.503, 13.656], [8.65, 9.675, 22.846], [3.951, 3.96, 14.276], [4.769, 9.668, 24.332], [5.774, 4.026, 18.187], [7.585, 9.67, 18.879], [6.972, 4.117, 15.708], [3.14, 4.513, 19.065], [2.482, 2.559, 18.819], [5.267, 1.9, 15.873], [4.959, 0.821, 20.195], [0.815, 0.914, 23.943], [3.568, 0.946, 16.254], [7.535, 0.926, 22.562], [3.569, 6.516, 20.628], [6.028, 6.037, 20.203], [6.067, 0.921, 23.956], [5.193, 8.044, 20.342], [3.407, 6.159, 22.852], [9.193, 9.651, 20.647], [1.96, 9.661, 24.37], [1.363, 0.35, 19.845], [4.769, 6.163, 24.333], [8.859, 6.184, 20.748], [1.962, 6.159, 24.37], [7.924, 6.451, 16.402], [7.215, 6.175, 24.384], [1.964, 2.66, 24.369], [10.612, 9.442, 17.55], [4.819, 4.419, 22.368], [0.818, 7.912, 23.947], [4.816, 0.916, 22.371], [0.816, 4.412, 23.946], [10.052, 1.092, 20.29], [0.814, 7.3, 15.516], [4.772, 2.671, 24.325], [9.66, 4.319, 16.131], [4.928, 3.784, 16.186], [9.82, 4.389, 20.198], [5.303, 5.884, 15.477], [7.387, 2.542, 18.757], [3.568, 2.547, 20.65], [2.369, 6.414, 19.053], [10.062, 0.926, 22.359], [0.613, 2.87, 19.648], [10.067, 7.92, 22.363], [4.82, 7.911, 22.374], [10.02, 9.675, 24.317], [6.066, 4.421, 23.958], [8.653, 6.175, 22.852], [6.149, 8.121, 18.579], [7.538, 7.923, 22.566], [7.215, 2.673, 24.378], [7.212, 9.673, 24.375], [6.423, 9.678, 20.594], [4.938, 4.35, 20.119], [6.108, 2.702, 20.368], [2.289, 0.912, 22.555], [10.021, 6.17, 24.325], [3.845, 9.584, 20.663], [8.651, 2.676, 22.847], [3.405, 9.662, 22.853], [8.797, 0.933, 18.816], [10.085, 7.783, 20.206], [8.059, 2.147, 16.74], [10.064, 4.423, 22.362], [2.293, 7.91, 22.562], [7.537, 4.428, 22.567], [2.289, 4.411, 22.556], [6.296, 0.804, 18.648], [10.023, 2.671, 24.319], [6.068, 7.919, 23.96], [3.405, 2.663, 22.848], [3.027, 9.221, 17.432], [2.396, 8.005, 15.795], [4.414, 6.014, 13.336], [6.606, 9.786, 15.247], [7.516, 0.263, 13.953], [3.214, 3.005, 16.958], [1.562, 10.004, 18.212], [0.314, 8.279, 10.943], [6.416, 1.302, 11.895], [8.771, 2.656, 20.753], [9.662, 6.112, 14.918], [7.526, 9.792, 16.752], [1.567, 1.141, 17.363], [8.794, 7.93, 18.75], [0.569, 5.843, 19.557], [7.441, 6.274, 18.546], [8.816, 2.941, 15.373], [8.7, 7.008, 11.931], [1.948, 9.728, 15.364], [2.744, 1.547, 14.512], [8.48, 4.324, 18.77], [6.78, 8.217, 14.675], [0.658, 0.113, 13.848], [3.75, 0.985, 18.556], [4.842, 9.889, 15.558], [3.313, 7.539, 14.41]]}, "notes_on_the_results": {"known_limit": "Where our DFT code holds a lanthanide's 4f shell in the core, it uses pslibrary's PAW files with an added f projector. That projector was set by agreement with VASP, so a repeat in VASP isn't wholly independent. "}, "run_times": ["melt and quench of 2 cells with the learned potential PET-MAD, 64 runs (170 atoms): 2,460 to 6,256 s each on 4 vCPUs (AMD EPYC, Intel Xeon).", "r²SCAN relaxation in our DFT code, 127 runs (170 atoms): 142 to 1,276 s each on 16 vCPUs (AMD EPYC, Intel Xeon).", "HSE06 single point in our DFT code, 4 runs (170 atoms): 620 to 1,234 s each on 16 vCPUs (AMD EPYC, Intel Xeon)."]}